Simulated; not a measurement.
{"formula": "BaCdO2", "space_group": "Pnma", "property": "band gap under pressure", "method": {"name": "r²SCAN, from cells of slightly less and more volume with the shape and atoms relaxed, at 0 K", "program": "dft", "known_error": "In our tests of r²SCAN on nine mostly stiff crystals without moments, the gap's dE/d ln V was on average 1.0 eV from the measured one and its dE/dP 7 meV per GPa, though a soft crystal's error per GPa can be many times that."}, "notes": ["The remaining notes are on the crystal's structure and ground state.", "The gap of an oxide of Zn, Cd, In or tetravalent Sn in r²SCAN is often half the real one."], "structure": {"cell": {"a": 6.162, "b": 3.67, "c": 11.968}, "sites": [["Ba", "4c", 0.1024, 0.25, 0.1425], ["Cd", "4c", 0.4072, 0.25, 0.8931], ["O", "4c", 0.1451, 0.25, 0.749], ["O", "4c", 0.2192, 0.25, 0.4819]], "relaxed_in": "r²SCAN", "starting_structure": "a measured one from the Crystallography Open Database"}, "values": {"gap_slope_with_pressure_meV_per_GPa": 14.4, "gap_slope_with_log_volume_eV": -1.34, "least_direct_gap_slope_with_log_volume_eV": -1.7, "hydrostatic_bulk_modulus_GPa": 93.3}, "ground_state": {"method": "r²SCAN", "program": "dft", "energy_above_hull_meV_per_atom": 0, "band_gap_eV": 1.47, "magnetic_order": "none"}, "notes_on_the_results": {"notes": ["With 2% less and more volume (steps of 0.02 in ln V), and the shape and atoms relaxed, the pressure changes by +1.97 and −1.76 GPa, which is a bulk modulus of 93.3 GPa. Each 1% of volume changes a by 0.34%, b by 0.33% and c by 0.33%.", "The r²SCAN gap changes by +29 meV when squeezed and by −25 meV when stretched, so dE/d ln V is −1.34 eV and dE/dP is 14.4 meV per GPa.", "The least direct gap changes by +36 meV when squeezed and by −32 meV when stretched, so its dE/d ln V is −1.70 eV and its dE/dP is 18.2 meV per GPa."]}, "run_times": {"this_property": ["r²SCAN relaxation in a fixed cell, 6 runs (16 atoms, 162 k-points): from 12 s (1 step) to 23 s (4 steps) on 16 vCPUs (AMD EPYC), summing to 1.9 min.", "r²SCAN single point with band energies, 3 runs (16 atoms): from 16 s (36 k-points, bands at 24 k-points) to 20 s (32 k-points, bands at 38 k-points) on 4 vCPUs (AMD EPYC), summing to 55 s.", "Together these used 33 vCPU-minutes."]}}